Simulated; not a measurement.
{"formula": "LiIO3", "space_group": "P6_3", "property": "the electronic and static permittivities, Born charges and optical vibrations at Γ", "method": {"name": "the dielectric response, starting from the crystal as relaxed in r²SCAN+D4", "program": "our DFT code", "run_in": "r²SCAN+D4", "as_run": ["Our DFT code calculated the response to a field by perturbation theory in r²SCAN, and the vibrations at Γ from displacements in r²SCAN+D4, for the relaxed crystal."], "by_quantity": ["birefringence: r²SCAN, of the electrons alone, at long wavelengths; in size", "electronic permittivity: r²SCAN", "refractive index: r²SCAN, of the electrons alone, at long wavelengths"], "in_general": "Perturbation theory gives the electronic permittivity and, except in most magnets, the Born charges. Where it can't take the ground state's functional, another stands in. Harmonic vibrations give the ions' part. Against measurements, r²SCAN's electronic permittivity was typically 5% off (HSE06's 2%), at worst 31% high or 66% low, and the top frequency 3%. Across 120 crystals, r²SCAN's static permittivity was typically 4% off below 20, and 21% above. Our DFT code gives the electrons' response and force constants. A repeat uses VASP. Our own scripts take slopes where runs give only forces or Berry phases, impose symmetry and sum rules, find the modes, and apply Gonze and Lee's formulas."}, "notes": ["Our DFT code calculated the response to a field by perturbation theory in r²SCAN, and the vibrations at Γ from displacements in r²SCAN+D4, for the relaxed crystal."], "values": {"electronic_permittivity": "3.52 (in r²SCAN)", "static_permittivity": 7.7, "refractive_index": "1.877 (in r²SCAN)", "birefringence": "0.13 (in r²SCAN)", "lowest_optical_vibration_at_Γ_in_cm⁻¹": 104, "highest_vibration_at_Γ_without_the_longitudinal_shift_in_cm⁻¹": 817, "highest_vibration_at_Γ_with_the_longitudinal_shift_in_cm⁻¹": 841}, "structure": {"cell": {"a": 5.446, "c": 5.084}, "sites": [["Li", "2a", 0, 0, 0], ["I", "2b", "1/3", "2/3", 0.0703], ["O", "6c", 0.0923, 0.7522, 0.2395]], "relaxed_in": "r²SCAN+D4", "starting_structure": "a measured one from the Crystallography Open Database"}, "notes_on_the_results": {"notes": ["Electronic permittivity ε∞, with the ions held: 3.68 in the plane of a and b and 3.20 along c, with a mean of 3.52. Well below the gap and above the vibrations, the mean gives a refractive index of 1.877, and the birefringence is 0.130, with the lower index for a field along c.", "Born charges in e, as means over directions: Li +1.31 (principal values +1.08, +1.43 and +1.43), I +3.55 (principal values +3.08, +3.79 and +3.79), O −1.62 (principal values −2.59, −1.35 and −0.93). For a shift and a field along c they are +1.08, +3.08 and −1.39.", "Static permittivity, with the ions free and the cell held: 8.38 in the plane of a and b and 6.37 along c, with a mean of 7.71. Of the 4.19 that the ions add to the mean, 1.22 comes from the vibration at 331 cm⁻¹ (kinetic energy 87% O), 1.12 from that at 355 cm⁻¹ (89% Li) and 0.79 from that at 361 cm⁻¹ (72% O, 16% Li and 12% I). The lowest vibration that adds 0.1 or more is at 180 cm⁻¹ (92% O), and adds 0.31. The polar vibrations' mean frequency, weighted by what each adds and taken over inverse squares, is 326 cm⁻¹. That leaves out those under 180 cm⁻¹, which together add only 0.07.", "Optical vibrations at Γ, without the longitudinal shift, run from 104 to 817 cm⁻¹, and number 27. The lowest one's kinetic energy is 69% I and 27% O, and the highest one's 93% O. With the field that a long polar wave brings, the highest frequency in any direction is 841 cm⁻¹, and that vibration's kinetic energy is 85% O and 13% I."]}, "run_times": {"this_calculation": ["Our DFT code, r²SCAN+D4 finite-difference Γ-point phonons with their ground state (10 atoms, 5×5×5 k-mesh): 98 s on 16 vCPUs (AMD EPYC).", "Our DFT code, r²SCAN DFPT permittivity and Born charges with their ground state (10 atoms, 5×5×5 k-mesh): 22 s on 16 vCPUs (AMD EPYC).", "Together these used 32 vCPU-minutes."]}}